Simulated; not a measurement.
{"formula": "LuBi", "space_group": "Fm-3m", "property": "Seebeck coefficient against doping and temperature", "of": {"carriers": "holes"}, "method": {"name": "Boltzmann equation at a constant relaxation time, on HSE06's bands with spin–orbit coupling, as our own script fitted them to its levels and r²SCAN's", "program": "The DFT code and BoltzTraP2 26.3.1", "known_error": "In our tests on five undoped semimetals at 300 K, it had the wrong sign in two, and missed the measured coefficients by 8 to 79 μV/K, while it gave another, Fe₂VAl, a false gap of about 1 eV. In later tests with the DFT code on ScAs and WSi₂, whose bands overlap by over 1 eV, it had the right signs, and missed their small coefficients by up to 7 μV/K. Our only test on a doped crystal whose bands overlap by over 0.1 eV in r²SCAN was Cu₃SbSe₄, which is really a semiconductor, and there it missed measured coefficients by up to 370 μV/K."}, "notes": ["Each mass is that of one parabolic band with as many holes and the same conductivity or Seebeck coefficient. Those are of the holes alone, and count the undoped crystal's own among them.", "While one sign of carrier conducts, the coefficient depends on how the relaxation time changes with energy, and not on its length. The second set of values has scattering in proportion to the density of states, which in doped crystals missed measurements by more, nearly always falling short, and sometimes had the wrong sign. Among undoped semimetals it had the measured sign in CoSi, NbP, NbAs, TaAs and ScAs, but on r²SCAN's bands not in Fe₂VAl.", "Doping only moves the Fermi level in the static crystal's bands, which is crude at 10²¹ per cm³. Phonon drag and polarons are left out, and whether the crystal can be so doped or so heated isn't calculated."], "caution": "Some of these results are doubtful; see the notes after them.", "values": {"net_doping_per_cm3": [1e+18, 1e+19, 1e+20, 1e+21], "seebeck_coefficient_microvolt_per_K": {"300 K": [-7, -7, -7, 0], "600 K": [-14, -14, -13, -1], "900 K": [-19, -19, -18, -2]}, "seebeck_coefficient_with_scattering_by_density_of_states_microvolt_per_K": {"300 K": [-1, -2, -2, 2], "600 K": [-3, -3, -3, 3], "900 K": [-3, -3, -4, 4]}, "conductivity_over_relaxation_time_1e18_per_ohm_m_s": {"300 K": [150, 150, 150, 130], "600 K": [150, 150, 150, 130], "900 K": [150, 150, 150, 130]}, "undoped_seebeck_coefficient_microvolt_per_K": {"300 K": -7, "600 K": -14, "900 K": -19}, "undoped_seebeck_coefficient_with_scattering_by_density_of_states_microvolt_per_K": {"300 K": -1, "600 K": -3, "900 K": -3}, "undoped_conductivity_over_relaxation_time_1e18_per_ohm_m_s": {"300 K": 150, "600 K": 150, "900 K": 150}, "undoped_carriers_of_each_sign_per_cm3": {"300 K": 6.8e+20, "600 K": 6.9e+20, "900 K": 7.1e+20}, "fermi_level_below_the_valence_band_top_eV": {"300 K": [1.26, 1.26, 1.29, 1.51], "600 K": [1.26, 1.27, 1.29, 1.51], "900 K": [1.27, 1.27, 1.29, 1.51]}, "conductivity_mass_in_electron_masses": {"300 K": [0.26, 0.26, 0.26, 0.35], "600 K": [0.26, 0.26, 0.27, 0.34], "900 K": [0.27, 0.27, 0.28, 0.34]}, "seebeck_mass_in_electron_masses": {"300 K": [0.2, 0.19, 0.18, 0.43], "600 K": [0.21, 0.21, 0.21, 0.4], "900 K": [0.24, 0.24, 0.24, 0.39]}, "overlap_of_these_bands_eV": 1.78}, "structure": {"cell": {"a": 6.168}, "sites": [["Lu", "4a", 0, 0, 0], ["Bi", "4b", 0.5, 0.5, 0.5]], "relaxed_in": "r²SCAN+rVV10", "starting_structure": "a calculated one from the Materials Project"}, "ground_state": {"method": "r²SCAN+rVV10", "program": "dft", "energy_above_hull_meV_per_atom": 0, "magnetic_order": "none"}, "notes_on_the_results": {"notes": ["The bands are r²SCAN's, corrected by a fit to HSE06's own levels at 58 k-points. Near the edges the fit misses a point that is left out of it by about 2 meV, on average.", "The bands have an overlap of 1.78 eV, against an overlap of 1.52 eV in r²SCAN with spin–orbit coupling. A narrow gap or an overlap can change much with the method, and these results with it.", "Within 0.3 eV of their top, the valence bands have maxima at Γ (one valley, shared by 2 bands).", "BoltzTraP2 interpolated the bands from 640 k-points that symmetry leaves distinct, and misses further points in and around the overlap by about 1 meV.", "If the real crystal has a gap, even HSE06 may leave it too narrow or closed, since the structure was relaxed without one, which can move the bonds that set it.", "The undoped crystal's own electrons and holes change the coefficient by 10 μV/K or more up to 10²⁰ per cm³ at 300 K, up to 10²¹ at 600 K and up to 10²¹ at 900 K, and the second set's often at heavier doping and lower temperature too. Those values, of which some even have their sign reversed, hang on the overlap, and on giving electrons and holes the same relaxation time.", "The undoped values hang on the overlap, and the coefficient above all on the assumption that electrons and holes have the same relaxation time.", "No doping that was calculated gives the coefficient the carriers' own sign, so they have no power factor.", "The remaining notes are on the crystal's structure and ground state.", "Spin–orbit coupling takes the ground state's density of states at the Fermi level from 0.11 to 0.14 per eV per atom."]}, "run_times": {"this_property": ["r²SCAN single point, 2 runs (2 atoms): 5 s (6×6×6 k-mesh) and 6 s (15×15×15 k-mesh) on 4 vCPUs (AMD EPYC).", "r²SCAN single point with band energies (2 atoms, 9×9×9 k-mesh, bands at 132 k-points): 6 s on 4 vCPUs (AMD EPYC).", "r²SCAN+SOC single point with band energies, 6 runs (2 atoms, 1,024 k-points): from 8 s (bands at 10 k-points) to 35 s (bands at 238 k-points) on 4 vCPUs (Intel Xeon), summing to 1.9 min.", "Gaussian-process model of a hybrid's correction to the bands, 3 runs: 1 to 2 s each on 4 vCPUs (AMD EPYC), summing to 4 s.", "HSE06+SOC single point with band energies, 2 runs (2 atoms, 5×5×5 k-mesh, light settings): 18 s (bands at 28 k-points) and 20 s (bands at 20 k-points) on 16 vCPUs.", "BoltzTraP2, band interpolation and Boltzmann transport (2 atoms, 8 bands, 640 irreducible k-points): 34 s on 4 vCPUs (AMD EPYC).", "BoltzTraP2, band interpolation and search for valleys (2 atoms, 8 bands, 640 irreducible k-points): 32 s on 4 vCPUs (AMD EPYC).", "Together these used 23 vCPU-minutes."]}}